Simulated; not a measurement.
{"what": "The least recoil energy that knocks SiI off a surface, as in sputtering and in the ion step of plasma atomic layer etching", "surface": "Si(111), with one H on each top Si atom, then modified (H replaced by I: 6 in the cell, or 5.2 per nm²)", "kick": "It's given to the group SiI, led by its Si, along the outward normal. All its atoms get the same velocity, whereas a real collision usually hits one. Of a recoil of the Si alone, only 18% would be the motion of the group as a whole, so its threshold could be quite different.", "series": "Other records change the material, its ending, the modifier, its coverage, the kicked atoms or the angle.", "method": "Born–Oppenheimer molecular dynamics in plane-wave PAW DFT, with r²SCAN in VASP, a cutoff of 400 eV and no dipole correction. It has a shifted 2×2 mesh, Gaussian smearing of 0.08 eV, whose free energy it follows, and the PAW files H, I and Si.", "search": "The kicked atoms are given one common velocity, and the rest start still, at 0 K. Velocity Verlet moves them on VASP's forces, with no thermostat and a time step that keeps each move under about 0.1 Å. As bonds stretch, the electrons are solved again from spin-polarised starts, and a lower state is taken. A trial near the threshold then goes back to about where that state became the lower. The energy that it still gains is added to the outward motion of the kicked atoms and their ligands. A trial ends once the leading atom has turned back, or has come clear, with whatever it carries, by 2.5 Å more than the covalent radii's sum and at least 4 Å, or by 0.8 Å less once it's over the whole slab and pulled by under 0.2 eV/Å. One that does neither in 1.6 ps or 700 steps, or that nears the slab's next image, counts as not leaving. One that is clear counts as leaving if it has energy to spare. That is its kinetic energy along the normal, less the binding that remains and the numerical drift of the total energy, of which a hot molecule, or one with atoms that weren't kicked, is charged only its rise's share. The binding comes from the slab and the fragment calculated apart, each neutral and as it stands. Kicks are tried until one that takes it off and one that doesn't lie within 6%. That assumes that a stronger kick never does less, which can fail where the atom runs into others or can take them with it. Where that seemed likely, a weaker kick was tried too.", "limits": "This is one site and one direction, and counts only the first flight. What leaves is taken to be neutral, and the electrons stay in their lowest state that was found. Their total spin is free to change, which a real flight may be too quick for, and would then cost more. There are no vibrations, which would spread the threshold, and no spin–orbit coupling, which would lower it for a heavy open-shell atom. It isn't the ion energy at which sputtering begins, since an ion passes on only part of its energy, and that has to be turned outwards.", "check_against_measurements": "Three thresholds in r²SCAN were checked against electron-beam damage. A threshold's largest part is the energy to free an atom, which was checked by 24 elements' cohesive energies, without zero-point or spin–orbit terms. In r²SCAN those are a mean of 0.36 eV (6%) off, and the differences between elements 0.51 eV (25%), of which 94% have the right sign. The three thresholds meet the marks that were set beforehand, but those differences miss theirs, of 20%, so a comparison between elemental solids is rough. Si's own cohesive energy is 4.67 eV, 0.2% over its sublimation enthalpy at 298 K (CODATA, 1989). Its bonds to other elements weren't checked.", "slab": "H₁₂I₆Si₅₄, over 115 Å². The slab was cut from the bulk crystal, with 3 bilayers and an H-capped back. The lowest bilayer and its H are held. The modified layer is the lowest, in r²SCAN+rVV10 in our DFT code, of those that learned potentials proposed after 6,949 trial structures. A plasma leaves a layer that is less ordered, and often thicker. Its lattice is r²SCAN+rVV10's, from our DFT code. Its free atoms were relaxed in r²SCAN in VASP, to a largest force of 0.03 eV/Å.", "threshold_in_r²SCAN": {"eV": 28.4, "between_eV": [27.61, 29.17], "found": "as the middle of those two kicks, to within 2.7%", "the_Si_leaves_just_above_it_as": "Si"}, "doubts": ["Some of these results are doubtful; see the notes after them."], "the_kicked_atoms": {"about": "In r²SCAN, before the kick. Bonds are judged by distance, up to 1.25 times the covalent radii's sum, but none is counted between a compound's cations, and only one for an H on a non-metal. Bader's charges scatter by about 0.1 e between like atoms, and divide a bond between the host's own atoms unreliably.", "kicked_mass_Da": 155.0, "depth_of_the_Si_under_the_highest_atom_Å": 2.45, "bonds_to_the_rest_Å": {"Si–Si": [2.34, 2.35, 2.35]}, "bonds_within_the_group_Å": {"Si–I": [2.46]}, "Bader_charges_e": {"the_kicked_Si": 0.32, "the_whole_group": -0.18, "mean_of_the_atoms_that_hold_it": {"Si": 0.06}}, "the_slab's_gap_on_these_k_points_eV": 1.16}, "frozen_removal_energy": {"about": "The energy to take the kicked atoms far away with every atom frozen, theirs and the slab's, as single points on the r²SCAN structure. The slab and the free atoms are each neutral, and each the lowest that a few starting spins led to. The other methods start from r²SCAN's electronic states, and only rVV10 has long-range dispersion. Nothing relaxes, so it's more than a desorption energy.", "eV": {"r²SCAN": 5.98, "r²SCAN+rVV10": 6.35, "PBEsol": 5.9, "RPBE": 4.81, "HSE06": 6.08}, "the_methods": "agree that it costs energy", "spread_eV": 1.54, "spread_%_of_r²SCAN's": 25.8, "moments_in_r²SCAN_μB": {"free SiI": 1, "the slab that is left": 0.0}, "note": "A level of the slab's is partly filled, by the smearing or at only some k-points, so its moment isn't an isolated vacancy's."}, "trials_in_r²SCAN": [{"kick_eV": 8.671, "outcome": "the Si turned back", "kicked_atoms_that_tore_off_the_Si": ["I"], "others_that_flew_clear_and_were_taken_out": ["I, with 4.28 eV along the normal"], "after_fs": 109, "steps_calculated": 54, "highest_rise_of_the_group's_centre_Å": 2.16, "gained_by_changes_of_spin_state_eV": 0.03, "drift_of_the_total_energy_%_of_the_kick": 0.3}, {"kick_eV": 10.84, "outcome": "the Si turned back", "kicked_atoms_that_tore_off_the_Si": ["I"], "others_that_flew_clear_and_were_taken_out": ["I, with 6.1 eV along the normal"], "after_fs": 93, "steps_calculated": 43, "highest_rise_of_the_group's_centre_Å": 2.28, "gained_by_changes_of_spin_state_eV": 0.01, "drift_of_the_total_energy_%_of_the_kick": 0.3}, {"kick_eV": 13.55, "outcome": "the Si turned back", "kicked_atoms_that_tore_off_the_Si": ["I"], "others_that_flew_clear_and_were_taken_out": ["I, with 8.37 eV along the normal"], "after_fs": 80, "steps_calculated": 37, "highest_rise_of_the_group's_centre_Å": 2.39, "gained_by_changes_of_spin_state_eV": 0.03, "drift_of_the_total_energy_%_of_the_kick": 0.2}, {"kick_eV": 21.0, "outcome": "the Si turned back", "kicked_atoms_that_tore_off_the_Si": ["I"], "others_that_flew_clear_and_were_taken_out": ["I, with 14.33 eV along the normal"], "after_fs": 71, "steps_calculated": 43, "highest_rise_of_the_group's_centre_Å": 2.93, "gained_by_changes_of_spin_state_eV": 0.02, "drift_of_the_total_energy_%_of_the_kick": 0.1}, {"kick_eV": 26.14, "outcome": "the Si turned back", "kicked_atoms_that_tore_off_the_Si": ["I"], "others_that_flew_clear_and_were_taken_out": ["I, with 17.12 eV along the normal"], "after_fs": 92, "steps_calculated": 55, "highest_rise_of_the_group's_centre_Å": 3.57, "gained_by_changes_of_spin_state_eV": 0.02, "drift_of_the_total_energy_%_of_the_kick": 0.2}, {"kick_eV": 27.61, "outcome": "the Si turned back", "kicked_atoms_that_tore_off_the_Si": ["I"], "others_that_flew_clear_and_were_taken_out": ["I, with 17.32 eV along the normal"], "after_fs": 294, "steps_calculated": 150, "highest_rise_of_the_group's_centre_Å": 4.28, "gained_by_changes_of_spin_state_eV": 0.02, "drift_of_the_total_energy_%_of_the_kick": 0.1}, {"kick_eV": 29.17, "outcome": "Si leaves", "kicked_atoms_that_tore_off_the_Si": ["I"], "others_that_flew_clear_and_were_taken_out": ["I, with 17.2 eV along the normal"], "after_fs": 138, "steps_calculated": 84, "highest_rise_of_the_group's_centre_Å": 4.98, "kinetic_energy_along_the_normal_eV": 1.7, "binding_that_remains_eV": 0.13, "spare_eV": 1.51, "gained_by_changes_of_spin_state_eV": 0.04, "drift_of_the_total_energy_%_of_the_kick": 0.2}, {"kick_eV": 32.55, "outcome": "SiI leaves", "after_fs": 100, "steps_calculated": 78, "highest_rise_of_the_group's_centre_Å": 5.69, "kinetic_energy_along_the_normal_eV": 23.63, "binding_that_remains_eV": 0.26, "spare_eV": 23.3, "gained_by_changes_of_spin_state_eV": 0.03, "drift_of_the_total_energy_%_of_the_kick": 0.2}], "the_slowest_flight_that_left": {"about": "In r²SCAN, after the kick of 29.17 eV. The rise, the kinetic energy and the pull are along the normal, for the centre of mass of the kicked atoms with any ligands that hung on them, less any that have broken away. Their moment is that within the PAW spheres, which hold only part of it.", "columns": ["fs", "rise_Å", "kinetic_energy_eV", "the_cell's_potential_energy_eV", "pull_back_eV_per_Å", "moment_μB"], "rows": [[8.77, 0.53, 28.31, 0.82, 3.11, 0.0], [17.8, 1.05, 26.26, 2.52, 4.37, 0.0], [26.93, 1.56, 24.13, 4.05, 3.6, 0.0], [36.19, 2.06, 22.74, 5.11, 2.1, 0.0], [45.59, 2.56, 21.86, 5.9, 1.67, 0.0], [55.16, 3.05, 21.08, 6.67, 1.58, 0.13], [64.91, 3.55, 20.36, 7.52, 1.28, 0.13], [74.87, 4.05, 19.82, 8.31, 0.88, 0.07], [124.79, 4.54, 1.69, 9.16, -0.06, 0.5]], "hardest_pull_eV_per_Å": 4.38, "at_a_rise_of_Å": 1.22, "as_Si_comes_clear": {"angle_from_the_normal_deg": 1, "kinetic_energy_of_its_sideways_motion_eV": 0.0, "kinetic_energy_of_the_slab_eV": 1.23, "largest_move_of_an_atom_of_the_slab_Å": 0.29}}, "tests_of_the_method": {"The frozen removal energy in r²SCAN on a Γ-centred 3×3 mesh": {"eV": 6.0, "difference_eV": 0.02, "difference_%": 0.3}}, "structure": {"about": "In Å, with atoms counted from 0.", "cell": [[11.531, 0.0, 0.0], [-5.766, 9.986, 0.0], [0.0, 0.0, 25.0]], "symbols": ["Si", "Si", "Si", "Si", "Si", "Si", "Si", "Si", "Si", "Si", "Si", "Si", "Si", "Si", "Si", "Si", "Si", "Si", "H", "H", "H", "H", "H", "H", "H", "H", "H", "Si", "Si", "Si", "Si", "Si", "Si", "Si", "Si", "Si", "Si", "Si", "Si", "Si", "Si", "Si", "Si", "Si", "Si", "Si", "Si", "Si", "Si", "Si", "Si", "Si", "Si", "Si", "Si", "Si", "Si", "Si", "Si", "Si", "Si", "Si", "Si", "I", "H", "I", "I", "H", "H", "I", "I", "I"], "positions": [[1.922, 7.767, 3.496], [5.766, 1.11, 3.496], [3.844, 4.438, 3.496], [5.766, 7.767, 3.496], [9.609, 1.11, 3.496], [7.687, 4.438, 3.496], [-1.922, 7.767, 3.496], [1.922, 1.11, 3.496], [0.0, 4.438, 3.496], [0.0, 6.658, 4.28], [3.844, 0.0, 4.28], [1.922, 3.329, 4.28], [3.844, 6.658, 4.28], [7.687, 0.0, 4.28], [5.766, 3.329, 4.28], [-3.844, 6.658, 4.28], [0.0, 0.0, 4.28], [-1.922, 3.329, 4.28], [1.922, 7.767, 2.0], [5.766, 1.11, 2.0], [3.844, 4.438, 2.0], [5.766, 7.767, 2.0], [9.609, 1.11, 2.0], [7.687, 4.438, 2.0], [-1.922, 7.767, 2.0], [1.922, 1.11, 2.0], [0.0, 4.438, 2.0], [3.845, 6.657, 6.632], [7.687, 0.002, 6.619], [5.761, 3.332, 6.635], [-3.848, 6.661, 6.635], [-5.764, 9.986, 6.631], [-1.923, 3.33, 6.619], [-0.001, 6.659, 6.619], [3.839, 0.004, 6.635], [1.923, 3.329, 6.632], [1.918, 5.551, 7.405], [0.0, 8.878, 7.398], [3.844, 2.22, 7.441], [5.766, 5.549, 7.441], [3.84, 8.879, 7.405], [7.688, 2.22, 7.397], [-1.922, 5.549, 7.398], [-3.844, 8.878, 7.441], [-0.003, 2.222, 7.406], [5.768, 5.547, 9.816], [3.827, 8.887, 9.752], [7.704, 2.209, 9.744], [-1.905, 5.538, 9.744], [-3.841, 8.875, 9.816], [-0.017, 2.23, 9.752], [1.905, 5.558, 9.752], [0.017, 8.867, 9.743], [3.846, 2.218, 9.816], [3.817, 4.454, 10.538], [1.927, 7.765, 10.547], [5.792, 1.094, 10.517], [7.714, 4.423, 10.517], [5.739, 7.783, 10.538], [9.614, 1.107, 10.547], [0.005, 4.436, 10.547], [-1.895, 7.752, 10.517], [1.895, 1.126, 10.538], [-1.683, 7.635, 12.969], [1.917, 7.771, 12.034], [6.004, 0.977, 12.969], [1.696, 1.246, 12.99], [-0.005, 4.442, 12.034], [-1.927, 1.113, 12.034], [3.617, 4.574, 12.991], [7.925, 4.304, 12.969], [5.539, 7.903, 12.99]], "held_atoms": [0, 1, 2, 3, 4, 5, 6, 7, 8, 9, 10, 11, 12, 13, 14, 15, 16, 17, 18, 19, 20, 21, 22, 23, 24, 25, 26], "kicked_atoms": [54, 69], "direction_of_the_kick": [0, 0, 1], "moves_of_over_0.2_Å_by_the_end_of_the_trial_at_29.17_eV": {"Si 45": [-0.26, -0.12, 0.04], "Si 51": [0.17, -0.1, 0.19], "Si 53": [-0.03, 0.28, 0.04], "Si 54": [-0.03, 0.01, 4.98], "I 69": [0.03, -0.02, 7.45]}}, "notes_on_the_results": {"doubts": ["A kick of 8.671 eV already tears I off the Si, which stays. So the kick that the Si needs doesn't show how strongly it's held."]}, "run_times": ["r²SCAN relaxation in VASP (72 atoms): 341 s on 32 vCPUs (AMD EPYC).", "single point in VASP (r²SCAN), 6 runs (70 to 72 atoms): 53 to 346 s each on 32 vCPUs (AMD EPYC, Intel Xeon).", "single points of a free atom or molecule in VASP, in several spin states (r²SCAN), 3 runs (1 to 2 atoms): 33 to 133 s each on 16 vCPUs (AMD EPYC, Intel Xeon).", "a leg of a r²SCAN trajectory in VASP, 16 runs (72 atoms): 2,975 to 5,321 s each on 32 vCPUs (AMD EPYC, Intel Xeon).", "single points in VASP (r²SCAN, r²SCAN+rVV10, PBEsol, RPBE), 2 runs (70 to 72 atoms): 156 to 241 s each on 32 vCPUs (AMD EPYC).", "single points of a free atom or molecule in VASP, in several spin states (r²SCAN, r²SCAN+rVV10, PBEsol, RPBE) (2 atoms): 61 s on 16 vCPUs (AMD EPYC).", "r²SCAN single point in VASP, with Bader's charges by critic2 (72 atoms): 86 s on 32 vCPUs (AMD EPYC).", "single points in VASP (r²SCAN, HSE06), 2 runs (70 to 72 atoms): 1,020 to 1,043 s each on 32 vCPUs (AMD EPYC).", "single points of a free atom or molecule in VASP, in several spin states (r²SCAN, HSE06) (2 atoms): 69 s on 16 vCPUs (AMD EPYC)."]}